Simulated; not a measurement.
{"formula": "ZrB12", "space_group": "Fm-3m", "property": "relaxed structure and ground state", "method": {"name": "r²SCANh", "program": "dft", "in_general": "The crystal is relaxed with density functional theory in a plane-wave PAW code, using r²SCANh, a hybrid of r²SCAN with a tenth of exact exchange, with spin. DFT starts from a learned potential's guess (PET-MAD or PET-OMat) where that lies near the starting structure, and from the starting structure too where the guess goes far. A few collinear magnetic orders are tried wherever a moment survives, and the relaxation keeps the starting symmetry unless such an order lowers it. All this is at 0 K, for perfectly ordered crystals, without zero-point energy, spin–orbit coupling, a Hubbard U or long-range dispersion forces. Here r²SCAN relaxes each crystal first and searches its magnetic orders. r²SCANh then relaxes it again on a coarser k-mesh, and its energy is corrected to the usual mesh by the change that r²SCAN shows between the two. That leaves an error of about 2 meV per atom in an insulator, and up to 20 in a metal. Where both functionals give a crystal no moments and a gap of over 0.15 eV, and r²SCAN shows that the coarser mesh displaces its structure, that is corrected in the same way."}, "notes": ["r²SCANh began from r²SCAN's result, and ran on a coarser k-mesh. Its energy is corrected to the usual mesh by the change that r²SCAN shows between the two, which in a metal leaves it uncertain by 5 to 20 meV per atom."], "structure": {"cell": {"a": 7.382}, "sites": [["Zr", "4a", 0, 0, 0], ["B", "48i", 0.5, 0.1697, 0.1697]], "relaxed_in": "r²SCANh", "starting_structure": "a measured one from the Crystallography Open Database", "before_relaxation": {"space_group": "Fm-3m", "cell": {"a": 7.408}, "sites": [["Zr", "4a", 0, 0, 0], ["B", "48i", 0.5, 0.1698, 0.1698]]}}, "values": {"volume_Å3_per_atom": 7.74, "density_g_per_cm3": 3.65, "formation_energy_eV_per_atom": -0.224, "band_gap_eV": 0.0, "magnetic_order": "none"}, "measured": ["Measured at 293 K: a = 7.408 Å (Zeitschrift für Kristallographie - New Crystal Structures 217, 301, 2002; COD 8100741). The relaxed volume is 1.1% smaller. In the measured cell, the relaxed fractional coordinates put every atom within 0.01 Å of its measured place."], "notes_on_the_results": {"notes": ["Relaxed ZrB₁₂: space group Fm-3m, 13 atoms in the primitive cell, 7.74 Å³ per atom, 3.65 g/cm³", "Neighbours: Zr has 24 B at 2.74 Å. B has 5 B (1 at 1.68 and 4 at 1.77 Å) and 2 Zr at 2.74 Å.", "Formation energy: −0.224 eV per atom, from ω-Zr (space group P6/mmm; r²SCANh puts this form 13 meV per atom lower than hcp Zr) and α-rhombohedral B (space group R-3m).", "Magnetism: no moments.", "r²SCAN had relaxed the crystal to 7.77 Å³ per atom.", "Band gap (r²SCANh): none, so it is a metal."]}, "run_times": {"this_calculation": ["r²SCAN single point, 6 runs (13 atoms): from 3 s (5×5×5 k-mesh) to 10 s (1,024 k-points) on 4 vCPUs, summing to 36 s.", "r²SCAN relaxation (13 atoms, 7×7×7 k-mesh, 5 steps): 6 s on 4 vCPUs (AMD EPYC).", "r²SCANh relaxation (13 atoms, 5×5×5 k-mesh, 4 steps): 26 s on 16 vCPUs (AMD EPYC).", "Together these used 9.7 vCPU-minutes."]}}